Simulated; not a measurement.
{"formula": "Ni2MnS6", "space_group": "C2/m", "property": "magnetic ordering temperature, exchange couplings and magnons", "method": {"name": "r²SCAN+rVV10 fit to collinear orders' energies, with a classical Monte Carlo", "program": "The DFT code and UppASD 6.0.2", "known_error": "On insulators in our tests, it came within a quarter of the measured ordering temperature for 8 of 17, and was mostly too high."}, "notes": ["These values belong to the calculated collinear order, which may well not be the real one, and another order would have others.", "The couplings are from the energies of collinear orders, with the relaxed crystal held. 14 runs were made, in cells of up to 36 atoms. The k-meshes have 72 to 144 points. The order's distortion, which is averaged out of the structure, is left out of these runs too. It lowers the calculated order, so the model can understate that order's stability and its ordering temperature.", "The Curie–Weiss temperature is much rougher than an ordering temperature, and can have the wrong sign where couplings compete.", "A coupling's neighbours are the number of such pairs that an atom of its first site has, on average.", "With the same couplings, quantum spins S would have mean-field and Curie–Weiss temperatures (S + 1)/S times as large as these classical ones.", "For Cr, Mn, Fe and Ni, r²SCAN's couplings are about 1.2 to 2.2 times too strong (judging by Alaei et al., arXiv:2504.15764). Classical spins order too low, which partly hides that in the temperature.", "The remaining notes are on the crystal's structure and ground state.", "r²SCAN+rVV10 can choose the wrong magnetic order, or give one to a crystal that really has none."], "caution": "Some of these results are doubtful; see the notes after them.", "values": {"neel_temperature_K": null, "mean_field_temperature_K": null, "curie_weiss_temperature_K": -7.3, "model_keeps_the_order": null, "magnon_bandwidth_meV": null, "mean_spins_with_what_they_induce_μB": {"Mn": 3.0}, "chief_couplings": [{"pair": "Mn–Mn", "distance_Å": 3.31, "neighbours": 2, "spins": "half opposed", "J_meV": 4.1}, {"pair": "Mn–Mn", "distance_Å": 6.63, "neighbours": 2, "spins": "opposed", "J_meV": -5.04}]}, "structure": {"cell": {"a": 11.296, "b": 3.313, "c": 9.464, "beta": 116.48}, "sites": [["Ni", "4i", 0.333, 0, 0.6661], ["Mn", "2a", 0, 0, 0], ["S", "4i", 0.015, 0, 0.2531], ["S", "4i", 0.3164, 0, 0.4218], ["S", "4i", 0.3387, 0, 0.9098]], "relaxed_in": "r²SCAN+rVV10", "starting_structure": "a calculated one from the Alexandria database"}, "ground_state": {"method": "r²SCAN+rVV10", "program": "dft", "energy_above_hull_meV_per_atom": 96, "magnetic_order": "antiferromagnetic"}, "notes_on_the_results": {"notes": ["They are fitted to E = −Σ J e·e over pairs of unit vectors, so a positive J favours parallel spins. There are 4 couplings, out to 8.7 Å, which take in those of longer bonds. Of the couplings, 2 are too small to tell from none, and taken as none. The fit misses the energies by 0.66 meV per spin, where those energies span 14 meV per spin. So large a misfit could hide weak couplings that matter, so the results are rough. In this method it is a metal, whose couplings can reach much further than these cells show, so the fit is rougher than an insulator's.", "All of one atom's couplings add up to: Mn +10.1 meV. In such a sum each counts as positive where it favours this order. In the model, parallel spins lie 6.0 meV per spin above this order, with the structure held.", "Cooled in UppASD, the model ends in a spiral or canted state, 0.41 meV per spin below this order. That gain is 7.6% of the cooled state's energy. In that state the Mn–Mn pairs at 3.31 Å that are opposed in this order have a mean cosine of +0.22, and the Mn–Mn pairs at 3.31 Å that are parallel in this order have a mean cosine of +0.22. The gain is under twice what the fit misses its own energies by, so it doesn't show which state is really lower.", "In a classical Monte Carlo (UppASD) the cooled state orders at 1.6 K, against 42 K in mean field. Since that state isn't the collinear order that was calculated, neither of its temperatures is given as a value. Its couplings of over a twentieth of the strongest join the spins only into chains. The Monte Carlo's figure then rests on what little holds the order together, and on the shape of the sample that was simulated, so it isn't given as a value. Whether and where the real crystal orders would also depend on quantum fluctuations and on the anisotropy, which is left out.", "The remaining notes are on the crystal's structure and ground state.", "In its magnetic order, a distortion shifts atoms by up to 0.01 Å, which is averaged out in the structure that is given.", "Calculated moments can open a gap as narrow as this crystal's in one that is really a metal, as r²SCAN's do in TaSe₂, though a real gap may also be wider."]}, "run_times": {"this_property": ["r²SCAN+rVV10 single point, 14 runs (spin-polarised): from 14 s (18 atoms, 144 k-points) to 57 s (36 atoms, 80 k-points) on 16 vCPUs (AMD EPYC), summing to 7.2 min.", "UppASD, classical Heisenberg Monte Carlo temperature scan with the model's ground state (4 spins and 8 couplings per cell, supercells of some thousands of spins): 49 s on 16 vCPUs (Intel Xeon).", "Together these used 2.1 vCPU-hours."]}}